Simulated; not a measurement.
{"material": "amorphous Hf₅₄Ti₄₆ oxide", "family": "amorphous high-κ oxides", "design": {"base": "Ti", "second": "Hf", "second_percent": 54, "third": null, "third_percent": 0, "fourth": null, "fourth_percent": 0, "nitrogen": 0}, "nominal_atomic_percent": {"Hf": 18.0, "O": 66.67, "Ti": 15.33}, "method": "One cell of this glass, which learned potentials quenched from the melt and DFT then relaxed. One cell's values scatter about the glass's. Springs kept the hot anions from pairing. So fast a quench leaves more disorder than a real glass has, and the composition may really crystallise or unmix. VASP then calculated the cells in r²SCAN+rVV10 at one k-point, without spin. A cell counts as relaxed if no force is over 0.15 eV/Å. A learned potential proposes how the ions follow a strain or a field, and directions in which it slides are pinned. That can leave one cell's modulus a fifth too high. The moduli are Voigt's averages, an upper bound. Neighbours are counted within 1.32 times the cation's usual distance to its three nearest anions, and their means are over the cations. The mean bond length averages each kind of bond's median. The formation energy is from the elements' crystals and molecules, whose runs had their own cutoff and k-meshes, with no correction. The electrons' responses are plain r²SCAN's. The spectrum is of independent electrons on a finer mesh, with the empty bands raised by HSE06's shift. Tauc's line is fitted where α is 30,000 to 200,000 per cm, and no gap is given where it ends well below the cells' lowest transitions. The index is at 633 nm, from ε∞ in a finite field, with that spectrum's dispersion.", "check_against_measurements": {"summary": "Against measurements on dense films and bulk glasses of oxides and oxynitrides, this method's mean error, and its root-mean-square error in a change, were: density 1% low and 5% (45 cases); Young's modulus 18% low and 21% (29 cases); index 1% high and 3% (34 cases); dielectric constant κ 3% low and 37% (76 cases); Tauc gap 13% low and 23% (31 cases, and 1 with no value). Over amorphous materials of all sorts, they were 1% high and 2% for 50 bond lengths, and 1% high and 13% for 53 coordination numbers. No formation energy or thermal conductivity was compared.", "properties": {"density": {"bar": "met", "least_change_taken_as_resolved": "12%"}, "Young's modulus": {"bar": "missed, with an error in a change of 21% (23% among films), against a bar of 11% and 64% for predicting no change", "least_change_taken_as_resolved": "26%"}, "refractive index": {"bar": "missed, with an error in a change of 4.1% among films, against a bar of 3.5% and 19% for predicting no change", "least_change_taken_as_resolved": "7%"}, "dielectric constant κ": {"bar": "missed, with an error in a change of 37% (45% among films), against a bar of 15% and 90% for predicting no change", "least_change_taken_as_resolved": "57%"}, "Tauc gap": {"bar": "missed, with an error in a change of 23%, against a bar of 9% and 39% for predicting no change", "least_change_taken_as_resolved": "26%"}, "mean bond length": {"bar": "missed, with an error in a change of 2.7% among films, against a bar of 2% and 22% for predicting no change", "least_change_taken_as_resolved": "4%"}, "mean coordination number": {"bar": "missed, with an error in a change of 13% (15% among films), against a bar of 10% and 69% for predicting no change", "least_change_taken_as_resolved": "17%"}}}, "atoms_in_the_cell": {"Hf": 18, "O": 66, "Ti": 15}, "density_g_per_cm3": 6.906, "youngs_modulus_gpa": 118.059, "mean_coordination": 5.97, "mean_bond_length_angstrom": 2.031, "formation_energy_ev_per_atom": -3.526, "static_dielectric_constant": 22.313, "refractive_index": 2.191, "tauc_gap_ev": 4.28, "bulk_modulus_gpa": 116.156, "shear_modulus_gpa": 44.363, "electronic_dielectric_constant": 4.598, "hse06_gap_between_levels_at_gamma_ev": 4.023, "failures": [], "structure_from_the_learned_potential": {"cubic_cell_side_angstrom": 10.639, "positions_angstrom": {"Hf": [[7.437, 4.198, 3.109], [2.194, 6.441, 5.776], [9.159, 7.877, 9.134], [10.633, 9.679, 4.615], [5.208, 0.692, 7.103], [6.782, 10.379, 10.224], [7.834, 0.93, 4.944], [0.433, 5.32, 8.568], [9.033, 1.363, 1.912], [1.264, 9.023, 7.73], [1.95, 1.846, 7.127], [7.648, 2.903, 7.738], [4.541, 4.163, 7.921], [2.404, 3.43, 10.412], [5.017, 5.923, 4.729], [1.304, 1.841, 3.448], [9.583, 4.99, 0.766], [4.258, 8.067, 1.548]], "O": [[5.979, 9.346, 1.254], [4.477, 3.871, 10.196], [9.324, 5.853, 9.607], [10.249, 8.369, 3.08], [6.623, 10.095, 6.256], [2.431, 7.309, 2.013], [1.04, 2.55, 5.43], [5.418, 10.144, 8.75], [8.893, 3.386, 1.61], [3.295, 2.045, 3.436], [3.942, 10.358, 5.8], [6.234, 3.967, 1.387], [0.487, 1.684, 1.593], [8.843, 7.319, 5.066], [3.866, 5.242, 6.346], [2.949, 4.463, 1.499], [6.65, 8.567, 4.077], [2.865, 7.759, 7.669], [0.222, 1.883, 8.265], [0.927, 3.788, 3.058], [7.923, 10.559, 2.986], [8.063, 0.939, 8.455], [6.139, 7.083, 6.118], [5.367, 3.89, 3.869], [0.231, 6.08, 1.836], [9.955, 9.58, 8.328], [8.418, 5.877, 2.315], [2.415, 1.464, 10.552], [1.693, 10.009, 9.427], [0.466, 4.081, 10.307], [3.951, 2.411, 6.248], [9.61, 0.159, 0.348], [5.075, 6.365, 2.667], [0.928, 4.88, 6.641], [4.597, 6.482, 0.276], [0.758, 6.275, 4.304], [10.571, 7.998, 0.011], [10.069, 0.876, 3.823], [0.296, 7.211, 7.94], [7.291, 1.415, 0.681], [3.744, 8.777, 10.331], [3.015, 5.326, 4.148], [3.329, 0.674, 8.068], [4.201, 9.432, 3.087], [0.848, 0.089, 6.602], [4.958, 1.013, 0.012], [1.455, 9.764, 1.45], [9.407, 4.603, 4.471], [6.504, 4.57, 7.198], [2.577, 3.399, 8.368], [5.672, 2.398, 8.466], [3.735, 7.568, 4.952], [1.766, 10.473, 4.021], [9.087, 4.508, 7.22], [7.958, 2.413, 3.636], [4.851, 6.033, 8.542], [7.055, 5.389, 4.718], [9.104, 2.116, 6.272], [6.554, 2.027, 6.139], [1.421, 8.463, 5.607], [5.792, 0.867, 4.011], [9.027, 10.04, 5.807], [2.215, 5.797, 9.453], [7.574, 3.515, 9.684], [8.12, 7.352, 7.431], [7.661, 8.673, 10.002]], "Ti": [[3.172, 9.341, 4.641], [1.764, 5.315, 2.857], [10.213, 3.765, 5.794], [6.18, 9.925, 3.01], [3.666, 0.013, 9.774], [3.601, 7.014, 9.219], [4.679, 2.314, 4.47], [0.788, 0.277, 0.262], [7.31, 8.483, 5.808], [7.664, 5.819, 6.464], [6.165, 2.738, 10.488], [4.701, 5.045, 1.329], [9.704, 0.624, 7.587], [9.644, 6.535, 3.683], [0.749, 8.059, 1.553]]}}, "structure_relaxed_by_dft": {"cubic_cell_side_angstrom": 10.624, "positions_angstrom": {"Hf": [[7.431, 4.187, 3.103], [2.196, 6.428, 5.762], [9.143, 7.858, 9.115], [10.616, 9.663, 4.605], [5.218, 0.69, 7.116], [6.807, 10.374, 10.208], [7.817, 0.924, 4.948], [0.407, 5.292, 8.543], [9.018, 1.368, 1.932], [1.257, 8.998, 7.714], [1.969, 1.84, 7.095], [7.645, 2.905, 7.743], [4.524, 4.138, 7.889], [2.393, 3.436, 10.39], [5.011, 5.929, 4.711], [1.313, 1.831, 3.44], [9.55, 4.977, 0.753], [4.26, 8.056, 1.542]], "O": [[5.963, 9.344, 1.252], [4.462, 3.864, 10.17], [9.294, 5.845, 9.584], [10.253, 8.364, 3.068], [6.612, 10.081, 6.245], [2.427, 7.293, 2.002], [1.04, 2.538, 5.407], [5.415, 10.133, 8.759], [8.885, 3.382, 1.631], [3.304, 2.049, 3.44], [3.93, 10.385, 5.789], [6.214, 3.957, 1.398], [0.482, 1.668, 1.592], [8.833, 7.347, 5.024], [3.872, 5.237, 6.322], [2.938, 4.48, 1.48], [6.601, 8.534, 4.095], [2.845, 7.714, 7.643], [0.218, 1.914, 8.227], [0.922, 3.777, 3.048], [7.922, 10.518, 3.011], [8.042, 0.921, 8.454], [6.137, 7.054, 6.134], [5.375, 3.888, 3.887], [0.214, 6.074, 1.831], [9.941, 9.561, 8.31], [8.395, 5.874, 2.306], [2.42, 1.466, 10.542], [1.686, 10.005, 9.401], [0.455, 4.079, 10.299], [3.949, 2.427, 6.267], [9.577, 0.141, 0.363], [5.059, 6.364, 2.652], [0.931, 4.873, 6.614], [4.616, 6.49, 0.258], [0.758, 6.27, 4.292], [10.577, 7.99, 10.606], [10.055, 0.879, 3.829], [0.296, 7.185, 7.934], [7.28, 1.415, 0.713], [3.717, 8.766, 10.321], [3.015, 5.334, 4.13], [3.331, 0.679, 8.069], [4.195, 9.419, 3.084], [0.844, 0.095, 6.594], [4.971, 1.033, 0.014], [1.461, 9.753, 1.445], [9.387, 4.593, 4.47], [6.495, 4.547, 7.181], [2.554, 3.392, 8.345], [5.67, 2.395, 8.461], [3.734, 7.572, 4.958], [1.762, 10.453, 4.01], [9.089, 4.492, 7.228], [7.933, 2.393, 3.629], [4.831, 6.007, 8.519], [7.052, 5.39, 4.706], [9.084, 2.104, 6.265], [6.537, 2.024, 6.139], [1.408, 8.45, 5.605], [5.786, 0.863, 4.008], [9.007, 10.011, 5.813], [2.214, 5.765, 9.435], [7.577, 3.501, 9.688], [8.133, 7.359, 7.393], [7.638, 8.646, 9.989]], "Ti": [[3.174, 9.335, 4.636], [1.751, 5.312, 2.846], [10.203, 3.75, 5.789], [6.177, 9.905, 3.011], [3.658, 0.019, 9.77], [3.59, 6.994, 9.197], [4.688, 2.314, 4.483], [0.772, 0.269, 0.254], [7.323, 8.474, 5.813], [7.631, 5.813, 6.45], [6.142, 2.725, 10.486], [4.692, 5.047, 1.3], [9.697, 0.625, 7.571], [9.63, 6.532, 3.66], [0.756, 8.05, 1.54]]}}, "run_times": ["melt and quench on the learned potential PET-MAD-S 1.6, 4 runs (99 atoms): 3,570 to 4,562 s each on 4 vCPUs (Intel Xeon).", "r²SCAN+rVV10 relaxation in VASP, 6 runs (99 to 102 atoms): 502 to 2,725 s each on 16 vCPUs (AMD EPYC, Intel Xeon).", "r²SCAN response to a field in VASP, 4 runs (99 to 102 atoms): 987 to 1,456 s each on 16 vCPUs (AMD EPYC, Intel Xeon).", "r²SCAN+rVV10 force constants in VASP, 4 runs (99 to 102 atoms): 640 to 783 s each on 16 vCPUs (AMD EPYC, Intel Xeon).", "r²SCAN+rVV10 elastic constants in VASP, 6 runs (99 to 102 atoms): 1,094 to 4,251 s each on 16 vCPUs (AMD EPYC, Intel Xeon).", "HSE06 levels in VASP, 4 runs (99 to 102 atoms): 226 to 392 s each on 16 vCPUs (AMD EPYC, Intel Xeon).", "r²SCAN optical spectrum in VASP, 4 runs (99 to 102 atoms): 755 to 1,059 s each on 16 vCPUs (AMD EPYC, Intel Xeon).", "melt and quench on the learned potential PET-MAD-S 1.6 (with VASP's single points, to correct its pressure), 2 runs (102 atoms): 7,963 to 8,216 s each on 4 vCPUs (AMD EPYC)."]}